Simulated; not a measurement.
{"formula": "IrVI6", "space_group": "P-31m", "property": "relaxed structure and formation energy", "method": {"name": "r²SCAN+U+rVV10 (U = 1 eV on V)", "program": "our DFT code", "known_error": "On oxides and halides with a U in our tests, it missed measured formation enthalpies by 0.03 eV per atom and volumes by 2% on average. Its competing phases and elements may have used any of our builds. Put on one zero, their energies agreed within 0.13 meV per atom in nine of ten, but about one magnetic run in fifty ended in another state."}, "notes": ["A learned potential took the relaxation's first steps, and DFT finished it. No distortion of lower symmetry was looked for, except any that an order of spins or orbitals brings, so the crystal may be unstable against one.", "The values with spin–orbit coupling rest on a further run, with no atom moved and the spins started along c. All the others leave it out. In our tests on six compounds, our DFT code and VASP differed by 0.01 eV per atom on average in the coupling's effect on the formation energy.", "The hull is built from a list of measured and predicted phases of these elements, in the same method. Most of those were relaxed by a learned potential and then loosely by DFT, which in a few left the potential's cell as it was.", "The energies of the metals with a U, and of O₂, F₂ and Cl₂, each have a shift that is fitted to measured formation enthalpies.", "The formation energy is relative to fcc Ir, V's fitted energy and solid I₂.", "Our list of phases has no other structure of this formula, so none was compared.", "Its gap is called direct or indirect in the zone of the magnetic cell, which is twice as large as the crystal's primitive cell and folds its bands.", "In our tests on five chlorides and bromides, the gap in r²SCAN with a U was up to 1.5 eV too narrow.", "r²SCAN+U+rVV10 can choose the wrong magnetic order, or give one to a crystal that really has none."], "caution": "Some of these results are doubtful; see the notes after them.", "values": {"formation_energy_eV_per_atom": -0.357, "energy_above_hull_meV_per_atom": 34, "band_gap_eV": 0.74, "gap_is_direct": false, "least_direct_gap_eV": 0.81, "density_g_per_cm3": 6.04, "volume_Å3_per_atom": 34.54, "magnetic_order": "antiferromagnetic", "kind_of_order_is_decided_in_this_method": false, "net_moment_μB_per_formula_unit": 0.0, "formation_energy_with_spin_orbit_eV_per_atom": -0.337, "band_gap_with_spin_orbit_eV": 0.64, "dimensions_of_bonding": 1, "is_polar": false, "nearest_neighbours_Å": {"Ir–I": 2.69, "V–I": 2.76}, "neighbours": {"Ir": "6 I at 2.69 Å and 2 V at 3.20 Å [IrI₆ octahedron]", "V": "6 I at 2.76 Å and 2 Ir at 3.20 Å [VI₆ octahedron]", "I": "1 Ir at 2.69 Å and 1 V at 2.76 Å (Ir–I–V 72°)"}, "lowest_mixture_of_other_formulas": [{"formula": "IrI3", "space_group": "C2/m", "share_of_atoms": 0.5, "formation_energy_eV_per_atom": -0.197, "structure_is_from": "the Materials Project"}, {"formula": "VI3", "space_group": "P-1", "share_of_atoms": 0.5, "formation_energy_eV_per_atom": -0.585, "structure_is_by_analogy": true}], "energy_above_that_mixture_meV_per_atom": 34}, "structure": {"cell": {"a": 7.057, "c": 6.407}, "sites": [["Ir", "1a", 0, 0, 0], ["V", "1b", 0, 0, 0.5], ["I", "6k", 0.3119, 0, 0.2408]], "relaxed_in": "r²SCAN+U+rVV10 (U = 1 eV on V)", "before_relaxation": {"source": "a calculated one, made by putting other elements into a structure from the Materials Project or the Crystallography Open Database and relaxing it with the learned potential PET-OMat", "space_group": "P-31m", "cell": {"a": 7.612, "c": 6.537}, "sites": [["Ir", "1a", 0, 0, 0], ["V", "1b", 0, 0, 0.5], ["I", "6k", 0.286, 0, 0.2423]]}}, "notes_on_the_results": {"notes": ["Through its 6 I, Ir shares faces with 2 V. Through its 6 I, V shares faces with 2 Ir.", "The strongest bonds, judged by their lengths, form chains, and the shortest contact between those is I–I at 4.07 Å.", "The magnetic order is undecided, since the lowest states are too close to rank with confidence.", "The gap depends on the order: in r²SCAN+U+rVV10 and on the same k-points, another state, with a net moment of 2.0 μB per formula unit, has a gap that is 0.10 eV narrower.", "Occupations of the d shells' natural orbitals, out of 1 for each spin, with U = 1 eV on V: V, majority 0.99 × 2, 0.36 × 2, 0.22 and minority 0.25 × 2, 0.12, 0.06, 0.05.", "The electrons with a U may settle in several states, and this is the lowest that a search found in this cell."]}, "run_times": {"relaxation_and_ground_state": ["Our DFT code, r²SCAN+U+rVV10 single point, 15 runs: from 7 s (8 atoms, 36 k-points, spin-polarised) to 66 s (16 atoms, 48 k-points, spin-polarised, light settings) on 4 vCPUs, summing to 7.3 min.", "Our DFT code, r²SCAN+U+rVV10 search for the lowest filling of the orbitals, 2 runs (spin-polarised, light settings): 41 s (16 atoms, 4 k-points) and 75 s (8 atoms, 12 k-points) on 4 vCPUs (Intel Xeon 6975P-C).", "Our DFT code, r²SCAN+U+rVV10 relaxation, 3 runs (8 atoms, spin-polarised): from 22 s (150 k-points, 2 steps) to 47 s (80 k-points, 7 steps) on 4 vCPUs, summing to 1.8 min.", "Our DFT code, r²SCAN+U+rVV10 relaxation, 2 runs (spin-polarised, 2 steps): 14 s (8 atoms, 192 k-points) and 20 s (16 atoms, 96 k-points) on 16 vCPUs (AMD EPYC).", "Our DFT code, r²SCAN+U+rVV10 single point with band energies (16 atoms, 96 k-points, bands at 93 k-points, spin-polarised): 58 s on 16 vCPUs (AMD EPYC).", "Our DFT code, r²SCAN+U+rVV10 single point with band energies, 3 runs (16 atoms, spin-polarised): from 52 s (24 k-points, bands at 11 k-points) to 2.5 min (96 k-points, bands at 27 k-points) on 4 vCPUs, summing to 5.6 min.", "Our DFT code, r²SCAN+U+rVV10+SOC single point with band energies (16 atoms, 24 k-points, bands at 11 k-points): 54 s on 16 vCPUs (AMD EPYC).", "Together these used 1.8 vCPU-hours."]}}